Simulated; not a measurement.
{"formula": "MgZn3Se4", "space_group": "P-43m", "property": "point defect", "of": {"defect": "Al on Zn's site"}, "method": {"name": "HSE06 supercell at one k-point, with the atoms relaxed from where r²SCAN left them after a search in PBEsol, and corrected for its size, with r²SCAN's changes of energy in a larger supercell of 96 atoms", "program": "VASP 6.6.1, with our DFT code for the band gap and the permittivities, and pydefect 0.10.1 for the correction", "known_error": "Twenty donors' levels were 0.13 eV from measured ones on average, but the eight deeper than 0.1 eV were 0.3 off and the worst 1.2; those tests had no larger supercell and no relaxation in the hybrid."}, "notes": ["Only the nearest neighbours are listed, so longer bonds may be left out.", "The remaining notes are on the crystal's structure and ground state.", "The gap in r²SCAN is typically 20 to 30% too narrow, by our tests."], "caution": "Some of these results are doubtful; see the notes after them.", "structure": {"cell": {"a": 5.738}, "sites": [["Mg", "1a", 0, 0, 0], ["Zn", "3c", 0, 0.5, 0.5], ["Se", "4e", 0.2562, 0.2562, 0.2562]], "relaxed_in": "r²SCAN", "starting_structure": "an ordered model of a disordered alloy, made by putting other elements into a structure from the Materials Project or the Crystallography Open Database and relaxing it with the learned potential PET-OMat"}, "values": {"host_band_gap_eV": 2.63, "stable_charges": [1, 0], "transition_levels": [{"charges": "+1/0", "above_valence_band_eV": 2.61, "below_conduction_band_eV": 0.03, "kind": "shallow donor"}]}, "ground_state": {"method": "r²SCAN", "program": "our DFT code", "energy_above_hull_meV_per_atom": 14, "magnetic_order": "none"}, "notes_on_the_results": {"notes": ["Charges from +1 to −3 were calculated, in a supercell of 48 atoms whose images lie 9.9 Å apart. There, at one mean-value k-point, away from Γ, VASP relaxed 14 defect structures with PBEsol, and then, with r²SCAN, the best at each charge that the defect held. A relaxation stops, often at its first step in the second functional, once it is predicted to gain under 4 meV more in the first or 8 meV in the second, and that gain is counted. One that runs out of steps may have up to 50 meV left. The size correction (after Kumagai and Oba) uses a static permittivity of 8.8.", "VASP then relaxed the perfect cell and five of the defect's structures in HSE06, on the same lattice. The perfect cell's atoms moved by up to 0.01 Å, which gained 0.00 eV, and the defect's structures were given the same moves beforehand. The valence-band top is the perfect cell's highest level, moved by r²SCAN's step from its k-point to the true top, and the gap of 2.6 eV is HSE06's by our DFT code.", "With r²SCAN, VASP also relaxed the states that are stable or nearly so in a larger supercell, of 96 atoms whose images lie 14.1 Å apart, and corrected them likewise. That changed their energies by −0.01 eV at +1. HSE06 wasn't run in that cell, and its energies at those charges are given the same changes.", "As the Fermi level rises through the gap, the defect's charge goes from +1 to 0. (+1/0) is shallow: no deeper state of its electron was found, and a hydrogen-like model with a calculated band mass of 0.16 free-electron masses binds it by roughly 0.028 eV. No negative state was found to be stable in the gap (though the crossing (+1/−1) lies only 0.49 eV inside the conduction band).", "Counting from the valence-band top, the study from r²SCAN's energies, in the same gap, has (+1/0) shallow, about 0.028 eV from the conduction-band bottom by a hydrogen-like model.", "At a charge of +1, it has 4 Se at 2.41 Å, where Zn had 4 Se at 2.47 Å.", "The defect's own relaxation in HSE06 gained 0.01 eV at +1, 0.03 eV at 0, 0.02 eV at −1, 0.01 eV at −2 and 0.01 eV at −3.", "A shallow level's depth isn't the hybrid's own, since the model takes its mass and permittivity from the study in r²SCAN. HSE06 often makes so wide a gap too narrow, by a few tenths of an eV or, in the widest, by over 2 eV, so levels may lie further from one edge or both than is given, and one just inside the true gap may be missed.", "Another form of this crystal is 2 meV per atom lower, so this one may be unstable to a distortion that this supercell can't hold."]}, "run_times": {"this_property": ["Our DFT code, r²SCAN single point (8 atoms, 54 k-points): 3 s on 4 vCPUs (AMD EPYC 9R45).", "Our DFT code, HSE06 single point (8 atoms, 54 k-points): 18 s on 16 vCPUs (AMD EPYC).", "Our DFT code, r²SCAN single point with band energies (8 atoms, 5×5×5 k-mesh, bands at 4 k-points): 8 s on 4 vCPUs (AMD EPYC).", "Our DFT code, r²SCAN DFPT Γ-point phonons, permittivity and Born charges with their ground state (8 atoms, 5×5×5 k-mesh, further k-points of its own for the field's response): 76 s on 4 vCPUs (Intel Xeon 6975P-C).", "pydefect, finite-size charge corrections, 22 runs: 2 to 4 s each on 4 vCPUs, summing to 56 s.", "Its runs, timed or not, include those on the perfect crystal, and the semilocal search for the defect's structures."]}}